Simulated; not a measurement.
{"formula": "Be2(PO4)(OH)·2H2O", "space_group": "P2_1/c", "property": "electric field gradients and quadrupole couplings", "method": {"name": "r²SCAN+rVV10", "program": "dft", "known_error": "In our tests on 74 crystals, 83 quadrupole couplings of various elements lay typically 10% from the measured ones, and within 25% four times in five, though small ones can be far off."}, "notes": ["The gradients are for atoms at rest. Vzz is the tensor's principal value of largest size. A coupling is the size of eQVzz/h, for the isotope's tabulated quadrupole moment Q (Stone, IAEA, INDC(NDS)-0833, 2021). A site's number counts its element's sites in the structure's order.", "Our tests had no ²H. Where water or a CH₃, NH₃ or NH₄ group turns, a measured coupling is an average, and can be far smaller.", "The remaining notes are on the crystal's structure and ground state.", "The gap in r²SCAN+rVV10 is typically 20 to 30% too narrow, by our tests."], "caution": "The crystal's structure or ground state is in some doubt; see the notes after the results.", "values": {"sites": {"Be1": {"Vzz_1e21_V_per_m2": 0.153, "asymmetry": 0.74, "isotope": "9Be", "quadrupole_coupling_size_MHz": 0.196, "highest_NQR_line_MHz": 0.106}, "Be2": {"Vzz_1e21_V_per_m2": -0.133, "asymmetry": 0.13, "isotope": "9Be", "quadrupole_coupling_size_MHz": 0.17, "highest_NQR_line_MHz": 0.085}, "H1": {"Vzz_1e21_V_per_m2": 3.15, "asymmetry": 0.12, "isotope": "2H", "quadrupole_coupling_size_MHz": 0.217, "highest_NQR_line_MHz": 0.17}, "H2": {"Vzz_1e21_V_per_m2": 4.21, "asymmetry": 0.08, "isotope": "2H", "quadrupole_coupling_size_MHz": 0.291, "highest_NQR_line_MHz": 0.224}, "H3": {"Vzz_1e21_V_per_m2": 2.97, "asymmetry": 0.16, "isotope": "2H", "quadrupole_coupling_size_MHz": 0.205, "highest_NQR_line_MHz": 0.162}, "H4": {"Vzz_1e21_V_per_m2": 2.98, "asymmetry": 0.14, "isotope": "2H", "quadrupole_coupling_size_MHz": 0.206, "highest_NQR_line_MHz": 0.162}, "H5": {"Vzz_1e21_V_per_m2": 2.85, "asymmetry": 0.14, "isotope": "2H", "quadrupole_coupling_size_MHz": 0.197, "highest_NQR_line_MHz": 0.155}, "P": {"Vzz_1e21_V_per_m2": 0.82, "asymmetry": 0.42}, "O1": {"Vzz_1e21_V_per_m2": 9.21, "asymmetry": 0.44, "Vzz_axis": "towards a neighbouring P", "isotope": "17O", "quadrupole_coupling_size_MHz": 5.7, "highest_NQR_line_MHz": 1.65}, "O2": {"Vzz_1e21_V_per_m2": 9.0, "asymmetry": 0.37, "Vzz_axis": "towards a neighbouring P", "isotope": "17O", "quadrupole_coupling_size_MHz": 5.57, "highest_NQR_line_MHz": 1.63}, "O3": {"Vzz_1e21_V_per_m2": 9.22, "asymmetry": 0.38, "Vzz_axis": "towards a neighbouring P", "isotope": "17O", "quadrupole_coupling_size_MHz": 5.7, "highest_NQR_line_MHz": 1.67}, "O4": {"Vzz_1e21_V_per_m2": 12.3, "asymmetry": 0.64, "Vzz_axis": "towards a neighbouring H", "isotope": "17O", "quadrupole_coupling_size_MHz": 7.63, "highest_NQR_line_MHz": 2.14}, "O5": {"Vzz_1e21_V_per_m2": -12.7, "asymmetry": 0.65, "Vzz_axis": "at 85° to the line to its nearest atom, an H", "isotope": "17O", "quadrupole_coupling_size_MHz": 7.89, "highest_NQR_line_MHz": 2.21}, "O6": {"Vzz_1e21_V_per_m2": 9.19, "asymmetry": 0.48, "Vzz_axis": "towards a neighbouring P", "isotope": "17O", "quadrupole_coupling_size_MHz": 5.69, "highest_NQR_line_MHz": 1.64}, "O7": {"Vzz_1e21_V_per_m2": -13.7, "asymmetry": 0.56, "Vzz_axis": "at 89° to the line to its nearest atom, an H", "isotope": "17O", "quadrupole_coupling_size_MHz": 8.5, "highest_NQR_line_MHz": 2.42}}}, "structure": {"cell": {"a": 6.283, "b": 10.988, "c": 8.737, "beta": 117.84}, "sites": [["Be", "4e", 0.0736, 0.1994, 0.0542], ["Be", "4e", 0.3153, 0.0752, 0.6267], ["H", "4e", 0.2008, 0.0202, 0.9812], ["H", "4e", 0.2378, 0.1899, 0.7966], ["H", "4e", 0.3071, 0.5347, 0.8612], ["H", "4e", 0.2997, 0.659, 0.7624], ["H", "4e", 0.4255, 0.0885, 0.125], ["P", "4e", 0.083, 0.6176, 0.2072], ["O", "4e", 0.0886, 0.7462, 0.1398], ["O", "4e", 0.0944, 0.6233, 0.3867], ["O", "4e", 0.152, 0.0548, 0.4202], ["O", "4e", 0.2316, 0.1964, 0.6845], ["O", "4e", 0.2612, 0.102, 0.0279], ["O", "4e", 0.3041, 0.5451, 0.2289], ["O", "4e", 0.4052, 0.5919, 0.8328]], "relaxed_in": "r²SCAN+rVV10", "starting_structure": "a guess, made by putting other elements into another crystal's structure, and relaxing or resizing it with learned potentials"}, "ground_state": {"method": "r²SCAN+rVV10", "program": "dft", "energy_above_hull_meV_per_atom": 0, "magnetic_order": "none"}, "notes_on_the_results": {"notes": ["By Löwdin's projections, O4's p orbital along the axis of Vzz holds 1.49 electrons, and the two across it 1.79 each on average; O5's p orbital along the axis of Vzz holds 1.90 electrons, and the two across it 1.56 each on average; O7's p orbital along the axis of Vzz holds 1.93 electrons, and the two across it 1.56 each on average. These counts move charge from anions to cations, so they compare only between sites with like neighbours, and to about 0.03 electron. In our tests such counts followed large changes of a gradient, but not always those of about 10%.", "The remaining notes are on the crystal's structure and ground state.", "Learned potentials relaxed some other structures of this formula and put them higher, and DFT didn't calculate them, so one may still be lower."]}, "run_times": {"this_property": ["r²SCAN+rVV10 single point with electric field gradients (60 atoms, 90 k-points): 31 s on 16 vCPUs (Intel Xeon).", "r²SCAN+rVV10 single point (60 atoms, 90 k-points): 53 s on 16 vCPUs (Intel Xeon).", "Together these used 22 vCPU-minutes."]}}